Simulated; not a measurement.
{"series": "recombinative desorption, as the strain changes (reaction: Cl* + H* → HCl(g); crystal: Si; face: (001)-2×1; cover of the other sites: H; with one atom from each of two neighbouring top atoms that aren't dimerised (SiH–Cl and SiH–H))", "what_changes": "the strain", "about": "These values are gathered from the members' own records, and the series may have further members that aren't given here. A pair of members is compared in the methods that have both. The methods disagree on it if two put it in opposite orders, each by more than any stated margin, and it's otherwise too close to tell if one is within that margin. Signs are counted likewise. A percentage is null where the mean size is within the margin. Agreement between methods doesn't show that they're right.", "quantities": [{"quantity": "the barrier from the lowest earlier minimum on the surface to the saddle, in eV", "methods_and_checks": ["Plane-wave PAW DFT on slabs in the DFT code, with no zero-point terms. A learned potential proposed the structures, r²SCAN+rVV10 converged them, and any other method is a single point on those. This sort of step missed our check against measurements. Against 6 measured barriers to the desorption of H₂ from Si, Ge and diamond, and of HCl and HBr from Ge, with zero-point terms added and the lowest of our mechanisms for each, r²SCAN+rVV10 was off by 0.33 eV on average (15% of their mean size), and too high in 4. On the same structures the error was 0.34 eV (15%) in HSE06-D3(BJ), 0.43 eV (19%) in rev-vdW-DF2, 0.49 eV (21%) in RPBE. Of 8 differences over 0.3 eV between those cases, r²SCAN+rVV10 had the right sign in 8, and was off by 0.63 eV (39%) on average. Most of the references rest on desorption peaks with an assumed prefactor, and are uncertain by about 15%. The largest misses, on diamond, are each for one mechanism. RPBE has no dispersion term, so can put a state that dispersion binds, as it does a large adsorbed molecule, far too high. The methods' agreement is therefore also counted without it. A value “on a cluster” is a hybrid's on the slab, corrected to the named method on a cluster that is cut from it, and so isn't independent of that hybrid's."], "members": [{"member": "strained by −3.0% in its plane", "r²SCAN+rVV10": 2.03, "CCSD(T) on a cluster": 2.28, "HSE06-D3(BJ)": 2.11, "rev-vdW-DF2": 1.89, "RPBE": 1.9, "ωB97M-V": 2.28}, {"member": "strained by −1.5% in its plane", "r²SCAN+rVV10": 2.08, "CCSD(T) on a cluster": 2.33, "HSE06-D3(BJ)": 2.15, "rev-vdW-DF2": 1.93, "RPBE": 1.95, "ωB97M-V": 2.33}, {"member": "none", "r²SCAN+rVV10": 2.11, "CCSD(T) on a cluster": 2.37, "HSE06-D3(BJ)": 2.18, "rev-vdW-DF2": 1.97, "RPBE": 2.0, "ωB97M-V": 2.37}, {"member": "strained by +1.5% in its plane", "r²SCAN+rVV10": 2.14, "CCSD(T) on a cluster": 2.41, "HSE06-D3(BJ)": 2.22, "rev-vdW-DF2": 1.99, "RPBE": 2.04, "ωB97M-V": 2.41}, {"member": "strained by +3.0% in its plane", "r²SCAN+rVV10": 2.16, "CCSD(T) on a cluster": 2.43, "HSE06-D3(BJ)": 2.23, "rev-vdW-DF2": 2.01, "RPBE": 2.09, "ωB97M-V": 2.43}], "agreement": {"margin": 0.03, "all methods but CCSD(T) on a cluster and RPBE": {"on_each_member's_sign": {"agree": 5, "disagree": 0}, "on_each_pair's_order": {"agree": 7, "disagree": 0, "too_close_to_tell": 3}}, "all methods": {"on_each_member's_sign": {"agree": 5, "disagree": 0}, "on_each_pair's_order": {"agree": 7, "disagree": 0, "too_close_to_tell": 3}}, "HSE06-D3(BJ) against r²SCAN+rVV10": {"on_each_member's_sign": {"agree": 5, "disagree": 0}, "on_each_pair's_order": {"agree": 7, "disagree": 0, "too_close_to_tell": 3}, "mean_difference": 0.074, "mean_absolute_difference_as_percent_of_the_mean_size": 3.5, "mean_absolute_difference_in_changes_between_members_as_percent_of_their_mean_size": 9.4}, "rev-vdW-DF2 against r²SCAN+rVV10": {"on_each_member's_sign": {"agree": 5, "disagree": 0}, "on_each_pair's_order": {"agree": 7, "disagree": 0, "too_close_to_tell": 3}, "mean_difference": -0.146, "mean_absolute_difference_as_percent_of_the_mean_size": 6.9, "mean_absolute_difference_in_changes_between_members_as_percent_of_their_mean_size": 9.4}, "ωB97M-V against r²SCAN+rVV10": {"on_each_member's_sign": {"agree": 5, "disagree": 0}, "on_each_pair's_order": {"agree": 7, "disagree": 0, "too_close_to_tell": 3}, "mean_difference": 0.26, "mean_absolute_difference_as_percent_of_the_mean_size": 12.4, "mean_absolute_difference_in_changes_between_members_as_percent_of_their_mean_size": 18.7}, "CCSD(T) on a cluster against r²SCAN+rVV10": {"on_each_member's_sign": {"agree": 5, "disagree": 0}, "on_each_pair's_order": {"agree": 7, "disagree": 0, "too_close_to_tell": 3}, "mean_difference": 0.26, "mean_absolute_difference_as_percent_of_the_mean_size": 12.4, "mean_absolute_difference_in_changes_between_members_as_percent_of_their_mean_size": 18.7}, "RPBE against r²SCAN+rVV10": {"on_each_member's_sign": {"agree": 5, "disagree": 0}, "on_each_pair's_order": {"agree": 7, "disagree": 0, "too_close_to_tell": 3}, "mean_difference": -0.108, "mean_absolute_difference_as_percent_of_the_mean_size": 5.1, "mean_absolute_difference_in_changes_between_members_as_percent_of_their_mean_size": 46.9}}}, {"quantity": "the largest rise on the whole way from the reactants to the products, any desorption included, in eV", "methods_and_checks": ["Plane-wave PAW DFT on slabs in the DFT code, with no zero-point terms. A learned potential proposed the structures, r²SCAN+rVV10 converged them, and any other method is a single point on those. This sort of step missed our check against measurements. Against 6 measured barriers to the desorption of H₂ from Si, Ge and diamond, and of HCl and HBr from Ge, with zero-point terms added and the lowest of our mechanisms for each, r²SCAN+rVV10 was off by 0.33 eV on average (15% of their mean size), and too high in 4. On the same structures the error was 0.34 eV (15%) in HSE06-D3(BJ), 0.43 eV (19%) in rev-vdW-DF2, 0.49 eV (21%) in RPBE. Of 8 differences over 0.3 eV between those cases, r²SCAN+rVV10 had the right sign in 8, and was off by 0.63 eV (39%) on average. Most of the references rest on desorption peaks with an assumed prefactor, and are uncertain by about 15%. The largest misses, on diamond, are each for one mechanism. RPBE has no dispersion term, so can put a state that dispersion binds, as it does a large adsorbed molecule, far too high. The methods' agreement is therefore also counted without it. A value “on a cluster” is a hybrid's on the slab, corrected to the named method on a cluster that is cut from it, and so isn't independent of that hybrid's."], "members": [{"member": "strained by −3.0% in its plane", "r²SCAN+rVV10": 2.03, "CCSD(T) on a cluster": 2.28, "HSE06-D3(BJ)": 2.11, "rev-vdW-DF2": 1.89, "RPBE": 1.9, "ωB97M-V": 2.28}, {"member": "strained by −1.5% in its plane", "r²SCAN+rVV10": 2.08, "CCSD(T) on a cluster": 2.33, "HSE06-D3(BJ)": 2.15, "rev-vdW-DF2": 1.93, "RPBE": 1.95, "ωB97M-V": 2.33}, {"member": "none", "r²SCAN+rVV10": 2.11, "CCSD(T) on a cluster": 2.37, "HSE06-D3(BJ)": 2.18, "rev-vdW-DF2": 1.97, "RPBE": 2.0, "ωB97M-V": 2.37}, {"member": "strained by +1.5% in its plane", "r²SCAN+rVV10": 2.14, "CCSD(T) on a cluster": 2.41, "HSE06-D3(BJ)": 2.22, "rev-vdW-DF2": 1.99, "RPBE": 2.04, "ωB97M-V": 2.41}, {"member": "strained by +3.0% in its plane", "r²SCAN+rVV10": 2.16, "CCSD(T) on a cluster": 2.43, "HSE06-D3(BJ)": 2.23, "rev-vdW-DF2": 2.01, "RPBE": 2.09, "ωB97M-V": 2.43}], "agreement": {"margin": 0.03, "all methods but CCSD(T) on a cluster and RPBE": {"on_each_member's_sign": {"agree": 5, "disagree": 0}, "on_each_pair's_order": {"agree": 7, "disagree": 0, "too_close_to_tell": 3}}, "all methods": {"on_each_member's_sign": {"agree": 5, "disagree": 0}, "on_each_pair's_order": {"agree": 7, "disagree": 0, "too_close_to_tell": 3}}, "HSE06-D3(BJ) against r²SCAN+rVV10": {"on_each_member's_sign": {"agree": 5, "disagree": 0}, "on_each_pair's_order": {"agree": 7, "disagree": 0, "too_close_to_tell": 3}, "mean_difference": 0.074, "mean_absolute_difference_as_percent_of_the_mean_size": 3.5, "mean_absolute_difference_in_changes_between_members_as_percent_of_their_mean_size": 9.4}, "rev-vdW-DF2 against r²SCAN+rVV10": {"on_each_member's_sign": {"agree": 5, "disagree": 0}, "on_each_pair's_order": {"agree": 7, "disagree": 0, "too_close_to_tell": 3}, "mean_difference": -0.146, "mean_absolute_difference_as_percent_of_the_mean_size": 6.9, "mean_absolute_difference_in_changes_between_members_as_percent_of_their_mean_size": 9.4}, "ωB97M-V against r²SCAN+rVV10": {"on_each_member's_sign": {"agree": 5, "disagree": 0}, "on_each_pair's_order": {"agree": 7, "disagree": 0, "too_close_to_tell": 3}, "mean_difference": 0.26, "mean_absolute_difference_as_percent_of_the_mean_size": 12.4, "mean_absolute_difference_in_changes_between_members_as_percent_of_their_mean_size": 18.7}, "CCSD(T) on a cluster against r²SCAN+rVV10": {"on_each_member's_sign": {"agree": 5, "disagree": 0}, "on_each_pair's_order": {"agree": 7, "disagree": 0, "too_close_to_tell": 3}, "mean_difference": 0.26, "mean_absolute_difference_as_percent_of_the_mean_size": 12.4, "mean_absolute_difference_in_changes_between_members_as_percent_of_their_mean_size": 18.7}, "RPBE against r²SCAN+rVV10": {"on_each_member's_sign": {"agree": 5, "disagree": 0}, "on_each_pair's_order": {"agree": 7, "disagree": 0, "too_close_to_tell": 3}, "mean_difference": -0.108, "mean_absolute_difference_as_percent_of_the_mean_size": 5.1, "mean_absolute_difference_in_changes_between_members_as_percent_of_their_mean_size": 46.9}}}, {"quantity": "the reaction energy, in eV", "methods_and_checks": ["Plane-wave PAW DFT on slabs in the DFT code, with no zero-point terms. A learned potential proposed the structures, r²SCAN+rVV10 converged them, and any other method is a single point on those. This sort of step missed our check against measurements. Against 6 measured barriers to the desorption of H₂ from Si, Ge and diamond, and of HCl and HBr from Ge, with zero-point terms added and the lowest of our mechanisms for each, r²SCAN+rVV10 was off by 0.33 eV on average (15% of their mean size), and too high in 4. On the same structures the error was 0.34 eV (15%) in HSE06-D3(BJ), 0.43 eV (19%) in rev-vdW-DF2, 0.49 eV (21%) in RPBE. Of 8 differences over 0.3 eV between those cases, r²SCAN+rVV10 had the right sign in 8, and was off by 0.63 eV (39%) on average. Most of the references rest on desorption peaks with an assumed prefactor, and are uncertain by about 15%. The largest misses, on diamond, are each for one mechanism. RPBE has no dispersion term, so can put a state that dispersion binds, as it does a large adsorbed molecule, far too high. The methods' agreement is therefore also counted without it. A value “on a cluster” is a hybrid's on the slab, corrected to the named method on a cluster that is cut from it, and so isn't independent of that hybrid's."], "members": [{"member": "strained by −3.0% in its plane", "r²SCAN+rVV10": 0.85, "CCSD(T) on a cluster": 0.85, "HSE06-D3(BJ)": 0.86, "rev-vdW-DF2": 0.8, "RPBE": 0.3, "ωB97M-V": 0.93}, {"member": "strained by −1.5% in its plane", "r²SCAN+rVV10": 0.89, "CCSD(T) on a cluster": 0.89, "HSE06-D3(BJ)": 0.89, "rev-vdW-DF2": 0.85, "RPBE": 0.36, "ωB97M-V": 0.97}, {"member": "none", "r²SCAN+rVV10": 0.94, "CCSD(T) on a cluster": 0.94, "HSE06-D3(BJ)": 0.93, "rev-vdW-DF2": 0.89, "RPBE": 0.42, "ωB97M-V": 1.02}, {"member": "strained by +1.5% in its plane", "r²SCAN+rVV10": 0.98, "CCSD(T) on a cluster": 0.98, "HSE06-D3(BJ)": 0.96, "rev-vdW-DF2": 0.92, "RPBE": 0.47, "ωB97M-V": 1.06}, {"member": "strained by +3.0% in its plane", "r²SCAN+rVV10": 1.01, "CCSD(T) on a cluster": 1.02, "HSE06-D3(BJ)": 0.99, "rev-vdW-DF2": 0.96, "RPBE": 0.52, "ωB97M-V": 1.1}], "agreement": {"margin": 0.03, "all methods but CCSD(T) on a cluster and RPBE": {"on_each_member's_sign": {"agree": 5, "disagree": 0}, "on_each_pair's_order": {"agree": 7, "disagree": 0, "too_close_to_tell": 3}}, "all methods": {"on_each_member's_sign": {"agree": 5, "disagree": 0}, "on_each_pair's_order": {"agree": 7, "disagree": 0, "too_close_to_tell": 3}}, "HSE06-D3(BJ) against r²SCAN+rVV10": {"on_each_member's_sign": {"agree": 5, "disagree": 0}, "on_each_pair's_order": {"agree": 7, "disagree": 0, "too_close_to_tell": 3}, "mean_difference": -0.008, "mean_absolute_difference_as_percent_of_the_mean_size": 1.3, "mean_absolute_difference_in_changes_between_members_as_percent_of_their_mean_size": 19.5}, "rev-vdW-DF2 against r²SCAN+rVV10": {"on_each_member's_sign": {"agree": 5, "disagree": 0}, "on_each_pair's_order": {"agree": 8, "disagree": 0, "too_close_to_tell": 2}, "mean_difference": -0.05, "mean_absolute_difference_as_percent_of_the_mean_size": 5.4, "mean_absolute_difference_in_changes_between_members_as_percent_of_their_mean_size": 9.8}, "ωB97M-V against r²SCAN+rVV10": {"on_each_member's_sign": {"agree": 5, "disagree": 0}, "on_each_pair's_order": {"agree": 9, "disagree": 0, "too_close_to_tell": 1}, "mean_difference": 0.082, "mean_absolute_difference_as_percent_of_the_mean_size": 8.8, "mean_absolute_difference_in_changes_between_members_as_percent_of_their_mean_size": 4.9}, "CCSD(T) on a cluster against r²SCAN+rVV10": {"on_each_member's_sign": {"agree": 5, "disagree": 0}, "on_each_pair's_order": {"agree": 9, "disagree": 0, "too_close_to_tell": 1}, "mean_difference": 0.002, "mean_absolute_difference_as_percent_of_the_mean_size": 0.2, "mean_absolute_difference_in_changes_between_members_as_percent_of_their_mean_size": 4.9}, "RPBE against r²SCAN+rVV10": {"on_each_member's_sign": {"agree": 5, "disagree": 0}, "on_each_pair's_order": {"agree": 9, "disagree": 0, "too_close_to_tell": 1}, "mean_difference": -0.52, "mean_absolute_difference_as_percent_of_the_mean_size": 55.7, "mean_absolute_difference_in_changes_between_members_as_percent_of_their_mean_size": 34.1}}}]}